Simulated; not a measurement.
{"step": "SiFI2* → SiFI* + I*", "face": "ZrSi₂(021)", "about": "Part of a network of reactions for the thermal atomic layer deposition of ZrSi2 on itself. The slab was cut from the crystal at rev-vdW-DF2's lattice (a = 3.698, b = 14.789, c = 3.674 Å), and is 8.9 Å thick, with its lowest 56% of atoms held and Si outermost. In rev-vdW-DF2 it had the lowest surface energy, by only 2.8%, of 36 endings of 9 low-index faces that aren't polar, each in its smallest cell, at chemical potentials midway between those of the film's equilibria with its two neighbouring solids. In rev-vdW-DF2's tests of this slab with Cl, CO and an adatom, a finer k-mesh than the energies' moved an energy of adsorption by up to 0.02 eV (1.3%), a wider cell (where the site was the same) by 0.03 eV (2.3%), and more held layers by 0.10 eV (7.1%), where the percentages are of those energies' mean size. By rev-vdW-DF2's static energies this ending would take up more Si even at the film's Si-poor limit, so a lone fragment here binds to a face that would probably be partly covered.", "method": "Plane-wave PAW DFT in our DFT code. rev-vdW-DF2 made the structures and vibrations, from starts that learned potentials proposed, and r²SCAN+rVV10, optB88-vdW and RPBE are single points on those structures. optB88-vdW is close kin to rev-vdW-DF2, so their agreement shows little, and RPBE has no dispersion, so it binds large fragments too weakly. A star marks what is adsorbed. Each fragment is alone in its cell on a clean face, where a film that grows is crowded and rough. Energies are electronic, with no zero-point energy unless they say so. The slab is Zr18Si36, with its lowest 30 atoms held, in a cell of 0.92 nm² by 25 Å, with a dipole correction. Its k-mesh is 2×2 shifted for structures and 3×3 for energies, which are extrapolated from a Gaussian smearing of 0.2 eV. Each energy had a search for lower electronic states. rev-vdW-DF2's also tested for a magnet, and the other methods have spin only where it found one. Wavenumbers are with the slab held still, so by the reduced mass the stretch of a bond to one of its atoms is too low, by up to about half where that atom is much the lighter. Reactants and products are each at their lowest found, and apart, from runs that aren't among those timed here. Atoms count as bonded within 1.22 times the sum of their covalent radii plus 0.1 Å, and hollows of different stacking aren't told apart.", "search": "The learned potential PET-MAD began 18 scans and 40 guesses with the bonds half made, and refined the lowest, which it also tried at 24 other places. Another learned potential climbed from 32 copies of the lowest tops. DFT tried 3 of the lowest paths, and a lower one may exist. Moves between sites and conformers are taken to be faster than the step. One calculator jumped between all these structures, which is the likely cause of any warning on its trajectory's energy.", "known_errors": ["Against 15 barriers of small molecules on Ru, Rh, Ir and NiAl, derived from measurements (three are those of functionals that match molecular beams, one of them RPBE), the mean absolute error was 0.41 eV (46% of the mean size) in rev-vdW-DF2, 0.50 (55%) in r²SCAN+rVV10, 0.35 (39%) in optB88-vdW and 0.16 (18%) in RPBE. On average rev-vdW-DF2 put the 7 from the gas 0.56 eV (77%) too low, the 5 splittings on the surface 0.29 eV (31%) too low and the 3 recombinations 0.28 eV (22%) too high. In rev-vdW-DF2, 29 differences between them of over 0.2 eV (0.87 on average) were 58% off, and 86% had the right sign. So rev-vdW-DF2 missed our pass mark (0.2 eV and 25%, with differences under 50% off and 85% right in sign). RPBE met it. Trends between faces are barely tested. No measured case had a halogen, a precursor or a large ligand, or was on Mo or a silicide.", "A random 162 steps were searched again on PET-MAD alone, about three times as hard and from another seed. In rev-vdW-DF2 its top was over 0.1 eV lower (about 14% of a typical barrier) in 24, and that much higher in 11. Only 10 of the lower ones were converged saddles that lead to the products, and those were at most 0.5 eV lower.", "As a test of the program alone, VASP made r²SCAN+rVV10 single points on the same structures for 1099 steps of smaller fragments without spin. Its barriers differed from our DFT code's by a mean 0.004 eV (0.6% of their mean size), and by at most 0.03."], "outcome": "The top is a saddle that was converged on DFT's forces, with a negative curvature along its mode. DFT relaxations from its two sides gave the structures before and after it. Those could stop at 0.05 eV/Å, so either may be a shelf and no true minimum.", "top_above_the_reactants_eV": {"rev-vdW-DF2": 0.19, "r²SCAN+rVV10": 0.41, "optB88-vdW": 0.25, "RPBE": 0.19, "range": "0.22 eV, 85% of their mean size (0.22 eV without RPBE)"}, "reaction_energy_eV": {"rev-vdW-DF2": -0.96, "r²SCAN+rVV10": -1.07, "optB88-vdW": -0.88, "RPBE": -1.02, "range": "0.19 eV, 19% of their mean size (0.19 eV without RPBE)", "signs": "agree"}, "rates": {"about": "By transition-state theory, at kT/h over the highest in free energy of the top and the two sides, with no tunnelling, diffusion or count of equivalent paths. Where two fragments meet, a constant is per site, and is to be multiplied by both coverages. The adsorbate's atoms vibrate harmonically on a rigid slab, with imaginary modes and those under 50 cm⁻¹ raised to that, which understates the entropy of what is loosely bound.", "°C": [200, 300, 400], "forward": {"rev-vdW-DF2_zero_point_change_to_the_top_eV": -0.02, "rev-vdW-DF2_prefactor_over_the_top_at_300_°C_per_s": "3.8e+12", "log10_rate_constant_per_s": {"rev-vdW-DF2": [10.7, 11.1, 11.3], "r²SCAN+rVV10": [8.4, 9.2, 9.7], "optB88-vdW": [10.1, 10.6, 10.9], "RPBE": [10.7, 11.1, 11.3], "range": [2.3, 1.9, 1.6], "range_without_RPBE": [2.3, 1.9, 1.6]}}, "backward": {"rev-vdW-DF2_zero_point_change_to_the_top_eV": -0.02, "rev-vdW-DF2_prefactor_over_the_top_at_300_°C_per_s": "5.7e+12", "log10_rate_constant_per_s": {"rev-vdW-DF2": [0.6, 2.7, 4.2], "r²SCAN+rVV10": [-2.9, -0.1, 1.8], "optB88-vdW": [0.9, 3.0, 4.4], "RPBE": [0.1, 2.3, 3.9], "range": [3.8, 3.1, 2.6], "range_without_RPBE": [3.8, 3.1, 2.6]}}}, "in_rev-vdW-DF2": {"apart": {"SiFI2*": "Si to 1 Si; I to 1 Zr", "SiFI*": "Si to 2 Si and 1 Zr", "I*": "I to 1 Si and 1 Zr"}, "along_the_path": {"before": {"eV_against_the_top_on_the_structures_mesh": -0.01, "parting_Si2–I3_Å": 2.82, "bonded": "Si to 2 Si and 1 Zr; I to 1 Si and 1 Zr"}, "top": {"eV_against_the_top_on_the_structures_mesh": 0.0, "parting_Si2–I3_Å": 3.04, "bonded": "Si to 1 Si and 1 Zr; I to 1 Si and 1 Zr"}, "after": {"eV_against_the_top_on_the_structures_mesh": -0.27, "parting_Si2–I3_Å": 4.37, "bonded": "Si to 1 Si and 1 Zr; I to 2 Si and 1 Zr"}}, "at_the_top": {"bonds_to_the_slab_Å": {"Si2–Zr(s)": [2.69], "Si2–Si(s)": [2.84], "I3–Si(s)": [2.86], "I3–Zr(s)": [3.12]}, "own_bonds_Å": {"F1–Si2": 1.62, "Si2–I3": 3.04, "Si2–I4": 2.53}, "bader_charge_e": -0.53, "bader_charges_e": {"F1": -0.87, "Si2": 1.12, "I3": -0.36, "I4": -0.42}, "work_function_eV": {"clean": 4.95, "with_it": 5.15}, "d_band_centre_of_the_bonded_atoms_when_clean_eV": 1.29, "largest_move_of_a_slab_atom_Å": 0.11, "wavenumbers_cm-1": "34i 22 27 45 58 76 95 144 150 192 337 784", "structure_Å": "F1 0.00 0.00 2.35; Si2 1.28 -0.34 1.42; I3 2.28 2.52 1.70; I4 2.75 -1.39 3.19; Zr(s) 1.25 -0.76 -1.24; Si(s) 3.75 -0.26 0.01; Zr(s) 3.32 2.28 -1.23; Si(s) 0.55 1.86 -0.50"}}, "run_times": ["a search for a fragment's poses with the learned potential PET-MAD (58 atoms): 207 s on 16 vCPUs (AMD EPYC).", "a search for a step's saddles with the learned potential PET-MAD (58 atoms): 749 s on 16 vCPUs (AMD EPYC).", "rev-vdW-DF2 search for a saddle and its ends in our DFT code, with the learned potential PET-MAD choosing the steps (58 atoms): 344 s on 16 vCPUs (AMD EPYC).", "rev-vdW-DF2 relaxation of a slab in our DFT code (54 atoms): 18 s on 16 vCPUs (AMD EPYC).", "rev-vdW-DF2 single point on a slab in our DFT code, with a search for lower electronic states, 3 runs (54 to 58 atoms): 11 to 145 s each on 16 vCPUs (AMD EPYC).", "r²SCAN+rVV10 single point on a slab in our DFT code, with a search for lower electronic states, 2 runs (54 to 58 atoms): 105 to 163 s each on 16 vCPUs (Intel Xeon).", "optB88-vdW single point on a slab in our DFT code, with a search for lower electronic states, 2 runs (54 to 58 atoms): 25 to 50 s each on 16 vCPUs (AMD EPYC, Intel Xeon).", "RPBE single point on a slab in our DFT code, with a search for lower electronic states, 2 runs (54 to 58 atoms): 16 to 49 s each on 16 vCPUs (AMD EPYC, Intel Xeon).", "searches for saddles and their ends with a learned potential, and not DFT (58 atoms): 15 s on one shared H100.", "rev-vdW-DF2 force constants of an adsorbate by finite differences in our DFT code (58 atoms): 283 s on 16 vCPUs (AMD EPYC)."]}